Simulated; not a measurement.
{"formula": "K3Na3CdCl8", "space_group": "R-3m", "property": "effective masses", "method": {"name": "r²SCAN+rVV10 without spin–orbit coupling or phonons, as the bare bands' conductivity masses, averaged over each edge's carriers at 300 K", "program": "The DFT code and BoltzTraP2 26.3.1", "known_error": "We have no test on bands as narrow as its holes', whose masses depend strongly on the functional, and whose real carriers often hop as small polarons, while in our tests the electrons' masses of 12 semiconductors were 8% off HSE06's."}, "notes": ["A carrier's mass is the harmonic mean over directions.", "The distance to the next band is the least at one k-point, among the states within 0.1 eV of the edge.", "Coordinates of k are in the reciprocal axes of the conventional cell.", "The remaining notes are on the crystal's structure and ground state.", "The gap of a halide in r²SCAN+rVV10 is typically 25 to 35% too narrow, by our tests."], "values": {"electron_mass_mₑ": 0.54, "electron_masses_by_direction_mₑ": {"in the ab plane": 0.52, "along c": 0.57}, "electron_density_of_states_mass_mₑ": 0.53, "effective_density_of_conduction_states_at_300_K_per_cm3": 9.6e+18, "conduction_bottom_at": "Γ", "distance_to_the_next_conduction_band_eV": 1.81, "hole_mass_mₑ": 5.5, "hole_masses_by_direction_mₑ": {"in the ab plane": 4.4, "along c": 11}, "hole_density_of_states_mass_mₑ": 12, "effective_density_of_valence_states_at_300_K_per_cm3": 9.9e+20, "valence_top_at": "zone-boundary point k = (0, 0.5, 1)", "distance_to_the_next_valence_band_eV": 0.0}, "structure": {"cell": {"a": 8.097, "c": 21.25}, "sites": [["K", "9d", 0.5, 0, 0.5], ["Na", "9e", 0.5, 0, 0], ["Cd", "3a", 0, 0, 0], ["Cl", "6c", 0, 0, 0.26], ["Cl", "18h", 0.1576, 0.8424, 0.0694]], "relaxed_in": "r²SCAN+rVV10", "starting_structure": "a calculated one from the Alexandria database"}, "ground_state": {"method": "r²SCAN+rVV10", "program": "dft", "energy_above_hull_meV_per_atom": 26, "magnetic_order": "none"}, "run_times": {"this_property": ["r²SCAN+rVV10 single point with band energies (15 atoms, 3×3×3 k-mesh, bands at 19 k-points): 18 s on 4 vCPUs (Intel Xeon).", "r²SCAN+rVV10 single point with band energies, 4 runs (15 atoms, 3×3×3 k-mesh): from 6 s (bands at 128 k-points) to 25 s (bands at 320 k-points) on 16 vCPUs, summing to 56 s.", "BoltzTraP2, band interpolation and Boltzmann transport (15 atoms, 9 bands, 226 irreducible k-points): 5 s on 4 vCPUs (AMD EPYC).", "Together these used 16 vCPU-minutes."]}}